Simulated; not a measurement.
{"material": "TaIr₃ on 4H-SiC(0001)", "family": "contacts to silicon carbide", "design": {"semiconductor": "4H-SiC", "face": "(0001)", "contact": "TaIr3"}, "name": "TaIr₃ on 4H-SiC(0001)", "semiconductor": "4H-SiC", "semiconductor_face": "(0001)", "contact": "TaIr3", "contact_structure": "relaxed from COD 1538001", "contact_space_group": "Pm-3m", "spin": "none, so any magnetic order is left out", "terminating_element": null, "segregated_element": null, "method": "Periodic cells of alternating semiconductor and contact, each with two interfaces and its own orientation of the contact, which takes the strain. The learned potential PET-MAD chose each cell's endings and arrangement. Our DFT code then relaxed all but the semiconductor's middle in r²SCAN (PAW, 480 eV). A barrier joins r²SCAN's Fermi level to the bulk's HSE06 band edges through the electrostatic potential in that middle, with spin–orbit coupling in the valence edge. It is the named face's, and the interface energy is the mean of that face's and the opposite one's. The interface energy is against the bulk semiconductor and the strained contact, whose strain energy is the learned potential's, at the chemical potentials given, which are in the middle of any range that is left free, and against the pure element for any added atoms. That with no reservoir has each cell at the potentials that favour it least, of those that the two crystals allow. A relaxation has settled once its forces are under 0.12 eV/Å and the next step promises under 0.03 eV, or once they are under 0.35 eV/Å and two steps have gained under 0.03 eV.", "check_against_measurements": {"summary": "This method failed its comparison with measurements on such contacts. Against 8 published barriers of cleanly laid or reacted contacts on bare 6H-SiC, it was 0.39 eV off (root mean square), and 0.18 eV too high on average. Seven more, on oxygen-covered 3C-SiC, were 0.71 eV too low. Over all 15, the difference between two contacts was 0.51 eV off, which is worse than the 0.41 eV of predicting none, and had the right sign in only 12 of 23 pairs that differ by 0.2 eV or more. Most compounds, and interface energies, are unchecked. The calculated gaps are 0.11 to 0.14 eV under the measured ones in Hara's thesis (Kyoto University). So these values are this method's, and aren't known to be a real contact's.", "properties": {}}, "notes": ["with one cell, the barrier is that of the arrangement found, and another search could give a different one", "on this polar face the barrier is rough, as the potential's slope in the semiconductor's middle is followed in a straight line to the face", "every interface is clean and at 0 K; the search lets the outer 3 to 4 Å of each crystal mix, which for a reactive metal can take up most or all of the contact, as that may be only 11 Å thick", "the search is short and can miss the lowest arrangement, and the barriers have no image lowering or band bending", "the k-mesh is shifted to leave out the zone's centre, so states at a band's very edge aren't sampled; a negative barrier means that the Fermi level lies in the band, and its size is rough", "VASP supplied the band edges' small steps from the k-mesh to the true extrema, and the spin–orbit shift", "the search could add or remove outer atoms, so the element that meets the contact needn't be the one that usually ends this face"], "electron_barrier_eV": 1.93, "hole_barrier_eV": 1.21, "hse06_band_gap_eV": 3.14, "interface_energy_J_per_m2": 1.5, "interface_energy_with_no_reservoir_J_per_m2": 2.41, "values_are": "means over the cells", "cells_without_a_result": 0, "barrier_standard_error_eV": 0.27, "barrier_standard_error_is": "from the 0.27 eV by which such a contact's cells usually scatter", "chemical_potentials_against_the_elements_eV": {"Si": -0.36, "C": -0.36, "Ta": -1.5, "Ir": -0.5}, "cells": [{"contact_face": "(100)", "contact_strains_percent": [0.4, -3.4], "area_angstrom2": 73.7, "formula": "C72Ir54Si83Ta15", "electron_barrier_eV": 1.93, "hole_barrier_eV": 1.21, "interface_energy_J_per_m2": 1.5, "rough_electron_barrier_at_the_opposite_face_eV": 0.73, "k_mesh": [6, 2, 1], "largest_force_eV_per_angstrom": 0.269, "relaxation_settled": true, "thickest_mixed_layer_angstrom": 0.2, "contact_atoms": 69, "contact_atoms_over_3.6_angstrom_from_the_semiconductors": 39, "structure_from_the_learned_potential": {"lattice_angstrom": [[0.0, 5.327, 0.0], [-13.841, -2.664, 0.0], [-2.92, -1.404, 36.07]], "species": ["Ir", "Ir", "Ir", "Ir", "Ta", "Ir", "Ta", "Ta", "Ta", "Ta", "Ir", "Ir", "Ir", "Ir", "Ir", "Ir", "Ir", "Ir", "Ir", "Ir", "Si", "Si", "Si", "Si", "Si", "Si", "Si", "Si", "Si", "C", "C", "C", "C", "C", "C", "C", "C", "C", "Si", "Si", "Si", "Si", "Si", "Si", "Si", "Si", "Si", "C", "C", "C", "C", "C", "C", "C", "C", "C", "Si", "Si", "Si", "Si", "Si", "Si", "Si", "Si", "Si", "C", "C", "C", "C", "C", "C", "C", "C", "C", "Si", "Si", "Si", "Si", "Si", "Si", "Si", "Si", "Si", "C", "C", "C", "C", "C", "C", "C", "C", "C", "Si", "Si", "Si", "Si", "Si", "Si", "Si", "Si", "Si", "C", "C", "C", "C", "C", "C", "C", "C", "C", "Si", "Si", "Si", "Si", "Si", "Si", "Si", "Si", "Si", "C", "C", "C", "C", "C", "C", "C", "C", "C", "Si", "Si", "Si", "Si", "Si", "Si", "Si", "Si", "Si", "C", "C", "C", "C", "C", "C", "C", "C", "C", "Si", "Si", "Si", "Si", "Si", "Si", "Si", "Si", "Si", "C", "C", "C", "C", "C", "C", "C", "C", "C", "Si", "Si", "Si", "Si", "Si", "Si", "Si", "Si", "Si", "Ir", "Ir", "Si", "Ir", "Ir", "Si", "Ir", "Ir", "Ir", "Ir", "Ir", "Ta", "Ta", "Ta", "Ta", "Ta", "Ir", "Ir", "Ir", "Ir", "Ir", "Ir", "Ir", "Ir", "Ir", "Ir", "Ir", "Ir", "Ir", "Ir", "Ir", "Ta", "Ta", "Ta", "Ta", "Ta", "Ir", "Ir", "Ir", "Ir", "Ir", "Ir", "Ir", "Ir", "Ir", "Ir", "Ir", "Ir", "Ir", "Ir", "Ir"], "cartesian_positions_angstrom": [[-9.538, 1.791, -13.351], [-1.226, 4.452, -13.355], [-12.306, -0.877, -13.297], [-6.714, -0.875, -13.292], [-6.788, 1.792, -13.332], [-4.048, 1.788, -13.291], [-3.972, 4.454, -13.337], [-12.305, 1.791, -13.331], [-9.513, -0.876, -13.317], [-1.255, 1.787, -13.318], [-8.149, 0.472, -11.363], [-2.616, 3.134, -11.36], [-8.145, 3.108, -11.346], [-2.622, 0.442, -11.35], [-13.734, 0.468, -11.34], [-10.871, 0.467, -11.339], [-13.737, -2.219, -11.319], [-10.874, 3.11, -11.322], [-5.386, 0.46, -11.181], [-5.379, 3.126, -11.192], [-12.302, 1.785, -9.849], [-1.31, 4.445, -9.845], [-9.456, 1.782, -9.846], [-7.1, -0.86, -9.79], [-3.667, 1.8, -9.79], [-4.101, 4.463, -9.758], [-6.662, 1.804, -9.758], [-13.444, -0.866, -9.502], [-11.163, -0.865, -9.501], [-9.268, 1.774, -7.93], [-1.499, 4.436, -7.929], [-3.167, 1.783, -7.927], [-7.598, -0.879, -7.927], [-12.304, 1.782, -7.908], [-6.233, 1.783, -7.898], [-4.532, 4.444, -7.899], [-0.033, 1.776, -7.737], [-10.732, -0.888, -7.737], [-1.594, 0.883, -7.279], [-9.171, 3.547, -7.279], [-3.038, 3.542, -7.252], [-7.727, 0.88, -7.253], [-6.103, 3.55, -7.257], [-4.662, 0.885, -7.257], [-10.771, 0.908, -7.214], [-13.836, 0.908, -7.214], [-12.303, -1.791, -7.16], [-1.567, 0.883, -5.373], [-12.303, -1.786, -5.302], [-13.838, 0.901, -5.336], [-9.198, -1.78, -5.373], [-10.769, 0.901, -5.336], [-6.131, 3.548, -5.367], [-7.704, 0.882, -5.363], [-3.062, 3.545, -5.363], [-4.634, 0.884, -5.368], [-13.857, -0.89, -4.72], [-10.749, -0.89, -4.72], [-12.303, 1.773, -4.694], [-7.676, -0.892, -4.724], [-9.224, 1.78, -4.716], [-4.606, 4.437, -4.724], [-6.16, 1.773, -4.724], [-1.541, 4.444, -4.716], [-3.089, 1.772, -4.724], [-13.841, -0.888, -2.836], [-10.765, -0.888, -2.836], [-12.303, 1.776, -2.836], [-7.69, -0.888, -2.836], [-9.227, 1.776, -2.836], [-4.614, 4.44, -2.836], [-6.152, 1.776, -2.836], [-1.538, 4.44, -2.836], [-3.076, 1.776, -2.836], [-12.303, 0.0, -2.205], [-9.227, 0.0, -2.205], [-10.765, 2.664, -2.205], [-6.152, 0.0, -2.205], [-7.69, 2.664, -2.205], [-3.076, 0.0, -2.205], [-4.614, 2.664, -2.205], [0.0, 0.0, -2.205], [-1.538, 2.664, -2.205], [-12.303, 0.0, -0.312], [-9.227, 0.0, -0.312], [-10.765, 2.664, -0.312], [-6.152, 0.0, -0.312], [-7.69, 2.664, -0.312], [-3.076, 0.0, -0.312], [-4.614, 2.664, -0.312], [0.0, 0.0, -0.312], [-1.538, 2.664, -0.312], [-13.841, -0.888, 0.312], [-10.765, -0.888, 0.312], [-12.303, 1.776, 0.312], [-7.69, -0.888, 0.312], [-9.227, 1.776, 0.312], [-4.614, 4.44, 0.312], [-6.152, 1.776, 0.312], [-1.538, 4.44, 0.312], [-3.076, 1.776, 0.312], [-13.841, -0.888, 2.199], [-10.765, -0.888, 2.199], [-12.303, 1.776, 2.199], [-7.69, -0.888, 2.199], [-9.227, 1.776, 2.199], [-4.614, 4.44, 2.199], [-6.152, 1.776, 2.199], [-1.538, 4.44, 2.199], [-3.076, 1.776, 2.199], [-1.538, 0.888, 2.83], [-12.303, -1.776, 2.83], [-13.841, 0.888, 2.83], [-9.227, -1.776, 2.83], [-10.765, 0.888, 2.83], [-6.152, 3.552, 2.83], [-7.69, 0.888, 2.83], [-3.076, 3.552, 2.83], [-4.614, 0.888, 2.83], [-1.537, 0.89, 4.722], [-12.301, -1.774, 4.722], [-13.839, 0.894, 4.721], [-9.228, -1.778, 4.725], [-10.761, 0.885, 4.726], [-6.154, 3.554, 4.721], [-7.69, 0.888, 4.726], [-3.076, 3.553, 4.722], [-4.614, 0.889, 4.723], [-13.839, -0.881, 5.342], [-10.763, -0.891, 5.36], [-12.295, 1.778, 5.351], [-7.693, -0.889, 5.354], [-9.227, 1.776, 5.365], [-4.617, 4.439, 5.348], [-6.153, 1.779, 5.349], [-1.539, 4.44, 5.349], [-3.075, 1.777, 5.349], [-13.838, -0.876, 7.219], [-6.151, 1.782, 7.231], [-12.291, 1.78, 7.235], [-4.623, 4.44, 7.233], [-3.073, 1.78, 7.236], [-7.696, -0.89, 7.238], [-1.542, 4.442, 7.238], [-10.763, -0.893, 7.247], [-9.225, 1.776, 7.258], [-13.83, -2.648, 7.838], [-3.09, 0.006, 7.86], [-6.167, 0.009, 7.855], [-12.3, 0.001, 7.872], [-4.613, 2.66, 7.873], [-1.53, 2.658, 7.874], [-9.23, -0.005, 7.891], [-7.682, 2.664, 7.891], [-10.76, 2.664, 7.904], [-13.836, -2.636, 9.702], [-12.305, -0.001, 9.747], [-6.181, 0.018, 9.734], [-3.11, 0.004, 9.757], [-4.6, 2.653, 9.763], [-1.523, 2.656, 9.779], [-9.232, -0.013, 9.781], [-7.668, 2.659, 9.79], [-10.769, 2.665, 9.828], [-1.53, 4.451, 10.27], [-4.671, 4.433, 10.355], [-12.337, 1.761, 10.414], [-7.684, -0.896, 10.46], [-9.198, 1.748, 10.453], [-3.063, 1.773, 10.466], [-13.814, -0.89, 10.466], [-10.775, -0.862, 10.479], [-6.13, 1.768, 10.486], [-5.95, -0.681, 12.559], [-10.535, 2.07, 12.603], [-1.489, 4.963, 12.603], [-7.993, 1.344, 12.631], [-13.127, 1.426, 12.672], [-3.768, 3.797, 12.735], [-8.541, -1.282, 12.74], [-11.144, -0.683, 12.868], [0.033, 1.566, 12.884], [-5.47, 1.883, 12.882], [-2.746, 1.685, 12.905], [-9.621, 0.535, 14.644], [-6.991, 3.086, 14.667], [-1.332, 3.091, 14.766], [-12.426, -2.41, 14.783], [-4.158, 0.346, 14.781], [-6.873, 0.404, 14.877], [-9.774, 3.166, 14.906], [-1.393, 0.41, 14.923], [-12.467, 0.274, 14.953], [-4.112, 3.011, 14.95], [0.004, 4.379, 16.844], [-11.068, -0.962, 16.867], [-5.544, -0.977, 16.812], [-2.758, 1.71, 16.831], [-8.309, 1.76, 16.779], [-2.755, 4.374, 16.834], [-0.006, 1.716, 16.832], [-8.3, -0.904, 16.788], [-5.538, 1.683, 16.798], [-11.066, 1.692, 16.829], [-1.382, 3.041, 18.806], [-12.442, -2.276, 18.79], [-6.933, 3.06, 18.77], [-4.157, 0.378, 18.773], [-9.673, 0.381, 18.778], [-1.378, 0.379, 18.81], [-12.446, 0.386, 18.821], [-6.928, 0.396, 18.792], [-4.164, 3.039, 18.806], [-9.668, 3.042, 18.799], [-0.003, 4.382, 20.775], [-11.052, -0.949, 20.779], [-5.552, -0.944, 20.768], [-2.767, 1.71, 20.768], [-8.298, 1.719, 20.775], [-2.766, 4.38, 20.771], [0.004, 1.712, 20.776], [-8.299, -0.945, 20.772], [-5.548, 1.715, 20.773], [-11.051, 1.719, 20.776]]}, "structure_relaxed_in_r2scan": {"lattice_angstrom": [[0.0, 5.327, 0.0], [-13.841, -2.664, 0.0], [-2.966, -1.382, 36.028]], "species": ["Ir", "Ir", "Ir", "Ir", "Ta", "Ir", "Ta", "Ta", "Ta", "Ta", "Ir", "Ir", "Ir", "Ir", "Ir", "Ir", "Ir", "Ir", "Ir", "Ir", "Si", "Si", "Si", "Si", "Si", "Si", "Si", "Si", "Si", "C", "C", "C", "C", "C", "C", "C", "C", "C", "Si", "Si", "Si", "Si", "Si", "Si", "Si", "Si", "Si", "C", "C", "C", "C", "C", "C", "C", "C", "C", "Si", "Si", "Si", "Si", "Si", "Si", "Si", "Si", "Si", "C", "C", "C", "C", "C", "C", "C", "C", "C", "Si", "Si", "Si", "Si", "Si", "Si", "Si", "Si", "Si", "C", "C", "C", "C", "C", "C", "C", "C", "C", "Si", "Si", "Si", "Si", "Si", "Si", "Si", "Si", "Si", "C", "C", "C", "C", "C", "C", "C", "C", "C", "Si", "Si", "Si", "Si", "Si", "Si", "Si", "Si", "Si", "C", "C", "C", "C", "C", "C", "C", "C", "C", "Si", "Si", "Si", "Si", "Si", "Si", "Si", "Si", "Si", "C", "C", "C", "C", "C", "C", "C", "C", "C", "Si", "Si", "Si", "Si", "Si", "Si", "Si", "Si", "Si", "C", "C", "C", "C", "C", "C", "C", "C", "C", "Si", "Si", "Si", "Si", "Si", "Si", "Si", "Si", "Si", "Ir", "Ir", "Si", "Ir", "Ir", "Si", "Ir", "Ir", "Ir", "Ir", "Ir", "Ta", "Ta", "Ta", "Ta", "Ta", "Ir", "Ir", "Ir", "Ir", "Ir", "Ir", "Ir", "Ir", "Ir", "Ir", "Ir", "Ir", "Ir", "Ir", "Ir", "Ta", "Ta", "Ta", "Ta", "Ta", "Ir", "Ir", "Ir", "Ir", "Ir", "Ir", "Ir", "Ir", "Ir", "Ir", "Ir", "Ir", "Ir", "Ir", "Ir"], "cartesian_positions_angstrom": [[-9.532, 1.79, -13.348], [-1.236, 4.452, -13.352], [-12.306, -0.877, -13.308], [-6.722, -0.874, -13.311], [-6.786, 1.791, -13.356], [-4.039, 1.788, -13.314], [-3.977, 4.453, -13.359], [-12.304, 1.787, -13.315], [-9.525, -0.876, -13.332], [-1.242, 1.788, -13.334], [-8.136, 0.472, -11.353], [-2.629, 3.135, -11.365], [-8.13, 3.102, -11.343], [-2.636, 0.438, -11.332], [-13.738, 0.471, -11.306], [-10.871, 0.469, -11.309], [-13.74, -2.226, -11.307], [-10.865, 3.099, -11.3], [-5.386, 0.464, -11.197], [-5.378, 3.128, -11.172], [-12.304, 1.792, -9.858], [-1.33, 4.443, -9.846], [-9.436, 1.779, -9.844], [-7.139, -0.865, -9.78], [-3.625, 1.809, -9.78], [-4.141, 4.472, -9.763], [-6.623, 1.794, -9.764], [-13.42, -0.88, -9.484], [-11.186, -0.88, -9.483], [-9.26, 1.779, -7.933], [-1.505, 4.443, -7.933], [-3.176, 1.791, -7.919], [-7.589, -0.875, -7.919], [-12.304, 1.784, -7.918], [-6.238, 1.784, -7.898], [-4.528, 4.451, -7.898], [-0.053, 1.788, -7.729], [-10.713, -0.876, -7.728], [-1.602, 0.888, -7.277], [-9.164, 3.551, -7.277], [-3.04, 3.551, -7.249], [-7.726, 0.885, -7.25], [-6.1, 3.551, -7.256], [-4.665, 0.888, -7.255], [-10.768, 0.916, -7.218], [-13.84, 0.916, -7.218], [-12.303, -1.774, -7.181], [-1.571, 0.882, -5.367], [-12.303, -1.786, -5.311], [-13.839, 0.905, -5.335], [-9.195, -1.782, -5.367], [-10.768, 0.905, -5.336], [-6.128, 3.548, -5.364], [-7.705, 0.881, -5.359], [-3.061, 3.545, -5.358], [-4.638, 0.885, -5.362], [-13.854, -0.888, -4.726], [-10.752, -0.887, -4.726], [-12.303, 1.777, -4.699], [-7.677, -0.893, -4.724], [-9.225, 1.78, -4.716], [-4.604, 4.437, -4.724], [-6.162, 1.773, -4.724], [-1.541, 4.444, -4.716], [-3.088, 1.772, -4.724], [-13.841, -0.888, -2.836], [-10.765, -0.888, -2.836], [-12.303, 1.776, -2.836], [-7.69, -0.888, -2.836], [-9.227, 1.776, -2.836], [-4.614, 4.44, -2.836], [-6.152, 1.776, -2.836], [-1.538, 4.44, -2.836], [-3.076, 1.776, -2.836], [-12.303, 0.0, -2.205], [-9.227, 0.0, -2.205], [-10.765, 2.664, -2.205], [-6.152, 0.0, -2.205], [-7.69, 2.664, -2.205], [-3.076, 0.0, -2.205], [-4.614, 2.664, -2.205], [0.0, 0.0, -2.205], [-1.538, 2.664, -2.205], [-12.303, 0.0, -0.312], [-9.227, 0.0, -0.312], [-10.765, 2.664, -0.312], [-6.152, 0.0, -0.312], [-7.69, 2.664, -0.312], [-3.076, 0.0, -0.312], [-4.614, 2.664, -0.312], [0.0, 0.0, -0.312], [-1.538, 2.664, -0.312], [-13.841, -0.888, 0.312], [-10.765, -0.888, 0.312], [-12.303, 1.776, 0.312], [-7.69, -0.888, 0.312], [-9.227, 1.776, 0.312], [-4.614, 4.44, 0.312], [-6.152, 1.776, 0.312], [-1.538, 4.44, 0.312], [-3.076, 1.776, 0.312], [-13.841, -0.888, 2.199], [-10.765, -0.888, 2.199], [-12.303, 1.776, 2.199], [-7.69, -0.888, 2.199], [-9.227, 1.776, 2.199], [-4.614, 4.44, 2.199], [-6.152, 1.776, 2.199], [-1.538, 4.44, 2.199], [-3.076, 1.776, 2.199], [-1.538, 0.888, 2.83], [-12.303, -1.776, 2.83], [-13.841, 0.888, 2.83], [-9.227, -1.776, 2.83], [-10.765, 0.888, 2.83], [-6.152, 3.552, 2.83], [-7.69, 0.888, 2.83], [-3.076, 3.552, 2.83], [-4.614, 0.888, 2.83], [-1.537, 0.887, 4.715], [-12.3, -1.775, 4.717], [-13.839, 0.893, 4.717], [-9.224, -1.781, 4.722], [-10.759, 0.883, 4.726], [-6.152, 3.55, 4.718], [-7.688, 0.885, 4.725], [-3.077, 3.549, 4.718], [-4.614, 0.886, 4.72], [-13.84, -0.884, 5.336], [-10.76, -0.897, 5.355], [-12.294, 1.776, 5.346], [-7.689, -0.893, 5.355], [-9.224, 1.773, 5.363], [-4.616, 4.436, 5.351], [-6.151, 1.776, 5.352], [-1.541, 4.439, 5.347], [-3.074, 1.773, 5.348], [-13.839, -0.88, 7.206], [-6.149, 1.775, 7.233], [-12.289, 1.774, 7.228], [-4.624, 4.434, 7.234], [-3.072, 1.769, 7.23], [-7.691, -0.898, 7.238], [-1.54, 4.438, 7.232], [-10.76, -0.901, 7.245], [-9.225, 1.77, 7.258], [-13.83, -2.651, 7.825], [-3.092, -0.005, 7.864], [-6.163, 0.002, 7.87], [-12.303, -0.006, 7.859], [-4.608, 2.654, 7.874], [-1.532, 2.653, 7.864], [-9.223, -0.013, 7.887], [-7.678, 2.657, 7.894], [-10.76, 2.654, 7.899], [-13.838, -2.637, 9.688], [-12.313, 0.001, 9.728], [-6.182, 0.013, 9.757], [-3.106, -0.011, 9.77], [-4.597, 2.649, 9.756], [-1.525, 2.644, 9.766], [-9.235, -0.015, 9.767], [-7.658, 2.662, 9.795], [-10.766, 2.668, 9.851], [-1.517, 4.429, 10.258], [-4.679, 4.414, 10.382], [-12.342, 1.757, 10.389], [-7.702, -0.893, 10.482], [-9.176, 1.734, 10.436], [-3.065, 1.768, 10.455], [-13.819, -0.894, 10.451], [-10.788, -0.843, 10.461], [-6.119, 1.763, 10.489], [-5.749, -0.819, 12.721], [-10.567, 2.195, 12.502], [-1.455, 5.046, 12.586], [-8.082, 1.498, 12.648], [-13.146, 1.471, 12.616], [-3.585, 3.817, 12.673], [-8.451, -1.11, 12.822], [-11.153, -0.613, 12.826], [0.016, 1.623, 12.885], [-5.532, 1.813, 12.888], [-2.808, 1.656, 12.881], [-9.696, 0.594, 14.606], [-6.996, 3.058, 14.7], [-1.368, 3.064, 14.766], [-12.434, -2.358, 14.728], [-4.223, 0.408, 14.793], [-6.947, 0.385, 14.812], [-9.793, 3.198, 14.862], [-1.429, 0.413, 14.895], [-12.51, 0.32, 14.908], [-4.195, 3.073, 14.87], [-0.036, 4.405, 16.797], [-11.118, -0.928, 16.83], [-5.586, -0.949, 16.792], [-2.817, 1.75, 16.778], [-8.359, 1.762, 16.774], [-2.809, 4.403, 16.808], [-0.042, 1.741, 16.795], [-8.353, -0.899, 16.775], [-5.587, 1.711, 16.78], [-11.108, 1.73, 16.796], [-1.427, 3.073, 18.752], [-12.496, -2.258, 18.747], [-6.99, 3.082, 18.725], [-4.19, 0.396, 18.739], [-9.719, 0.403, 18.731], [-1.427, 0.407, 18.767], [-12.498, 0.406, 18.787], [-6.963, 0.417, 18.751], [-4.206, 3.059, 18.77], [-9.728, 3.064, 18.764], [-0.052, 4.402, 20.744], [-11.101, -0.926, 20.734], [-5.594, -0.925, 20.724], [-2.808, 1.736, 20.737], [-8.345, 1.738, 20.729], [-2.81, 4.4, 20.739], [-0.048, 1.737, 20.743], [-8.347, -0.926, 20.727], [-5.59, 1.736, 20.731], [-11.108, 1.741, 20.734]]}}], "notes_on_the_results": {"notes": ["the search could add or remove atoms at the chemical potentials given, as if from a reservoir, and the interface energy includes what that gained; had the two crystals been their only source, with pure elements left over, the same cells would give 2.41 J/m², or less if those elements reacted in turn"]}, "run_times": ["structure search with the learned potential PET-MAD, 2 runs (80 to 224 atoms): 422 to 1,707 s each on 16 vCPUs (AMD EPYC).", "r²SCAN relaxation in our DFT code (224 atoms): 1,535 s on 16 vCPUs (AMD EPYC).", "r²SCAN single point in our DFT code (224 atoms): 1,257 s on 16 vCPUs (AMD EPYC)."]}